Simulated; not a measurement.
{"formula": "Cu(NH3)2Cl2", "space_group": "Cmcm", "property": "band gap and magnetic moments under pressure", "method": {"name": "r²SCAN+rVV10, from cells of slightly less and more volume with the shape and atoms relaxed, at 0 K", "program": "dft", "known_error": "In our tests of r²SCAN on nine mostly stiff crystals without moments, the gap's dE/d ln V was on average 1.0 eV from the measured one and its dE/dP 7 meV per GPa, though a soft crystal's error per GPa can be many times that, and those tests say nothing of a magnet's slopes."}, "notes": ["Its molecules, chains or layers are only weakly bound to one another, so the modulus, and any slope per GPa, is rough.", "The remaining notes are on the crystal's structure and ground state.", "r²SCAN binds monovalent Cu in halides too weakly against divalent Cu and the metal, by 0.3 to 0.5 eV for each Cu atom in our tests against measurement. So it makes the real CuCl, CuBr and CuI unstable, and halides with less Cu too stable.", "Without a U, the gap in r²SCAN+rVV10 of a compound with moments on an open d shell can be several times too narrow.", "r²SCAN+rVV10 can choose the wrong magnetic order, or give one to a crystal that really has none."], "caution": "Some of these results are doubtful; see the notes after them.", "structure": {"cell": {"a": 7.608, "b": 10.649, "c": 5.683}, "sites": [["Cu", "4c", 0, 0.1099, 0.25], ["N", "8g", 0.2423, 0.6092, 0.25], ["H", "8g", 0.1956, 0.5193, 0.25], ["H", "16h", 0.1907, 0.3472, 0.6056], ["Cl", "4c", 0, 0.3337, 0.25], ["Cl", "4c", 0, 0.888, 0.25]], "relaxed_in": "r²SCAN+rVV10", "starting_structure": "a measured one from the Crystallography Open Database"}, "values": {"gap_slope_with_pressure_meV_per_GPa": -77.1, "gap_slope_with_log_volume_eV": 1.93, "least_direct_gap_slope_with_log_volume_eV": 0.97, "log_moment_slope_with_log_volume": 0.18, "hydrostatic_bulk_modulus_GPa": 25.0}, "ground_state": {"method": "r²SCAN+rVV10", "program": "dft", "energy_above_hull_meV_per_atom": 30, "band_gap_eV": 1.25, "magnetic_order": "antiferromagnetic"}, "notes_on_the_results": {"notes": ["With 2% less and more volume (steps of 0.02 in ln V), and the shape and atoms relaxed, in the same magnetic order, the pressure changes by +0.53 and −0.47 GPa, which is a bulk modulus of 25.0 GPa. Each 1% of volume changes a by 0.33%, b by 0.25% and c by 0.42%.", "The r²SCAN+rVV10 gap changes by −38 meV when squeezed and by +39 meV when stretched, so dE/d ln V is 1.93 eV and dE/dP is −77.1 meV per GPa.", "The least direct gap changes by −19 meV when squeezed and by +20 meV when stretched, so its dE/d ln V is 0.97 eV and its dE/dP is −38.9 meV per GPa.", "The integral of the spin density's size, which is 0.10 μB per atom, changes by −0.36% when squeezed and by +0.35% when stretched, so d ln m/d ln V is 0.18.", "A slope of under 1 eV in the volume is within the method's error, so even its sign is unsure."]}, "run_times": {"this_property": ["r²SCAN+rVV10 relaxation in a fixed cell, 8 runs (44 atoms, 90 k-points, spin-polarised): from 20 s (1 step) to 45 s (4 steps) on 16 vCPUs (AMD EPYC), summing to 4.5 min.", "r²SCAN+rVV10 single point with band energies, 3 runs (44 atoms, 90 k-points, bands at 56 k-points, spin-polarised): 32 to 34 s each on 16 vCPUs (AMD EPYC), summing to 99 s.", "Together these used 98 vCPU-minutes."]}}